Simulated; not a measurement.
{"series": "Ions by the loss of Me from SiMeₙI, in the gas", "what_changes": "the number of Me ligands, n", "about": "These values are gathered from the members' own records, and the series may have further members that aren't given here. A pair of members is compared in the methods that have both. The methods disagree on it if two put it in opposite orders, each by more than any stated margin, and it's otherwise too close to tell if one is within that margin. Signs are counted likewise. A percentage is null where the mean size is within the margin. Agreement between methods doesn't show that they're right.", "quantities": [{"quantity": "the threshold at 0 K of dissociative attachment, with the electron on what is lost, in eV", "methods_and_checks": ["A threshold is the least energy that an electron has to bring for the parts at rest, with no barrier or resonance calculated, and a negative one means that the step gives out energy. Single points in PySCF, in a triple-zeta basis with diffuse functions (quadruple zeta for CCSD(T)), on ωB97X-D3(BJ) structures, with a shared spin–orbit shift and, unless the value is vertical, zero-point energy. A member may never have been made. Each ion has the lowest form that any start reached. Other isomers weren't searched for, and may lie lower. Thresholds of attachment aren't checked against measurements."], "members": [{"member": "e⁻ + SiMeI → SiI + CH3⁻", "ωB97M-V": 3.05, "PBE0-D3(BJ)": 3.01, "r²SCAN-D4": 2.9, "B2GP-PLYP-D3(BJ)": 2.99, "CCSD(T)": 2.94}, {"member": "e⁻ + SiMe2I → SiMeI + CH3⁻", "ωB97M-V": 2.26, "PBE0-D3(BJ)": 2.62, "r²SCAN-D4": 2.63, "B2GP-PLYP-D3(BJ)": 2.46, "CCSD(T)": 2.31}, {"member": "e⁻ + SiMe3I → SiMe2I + CH3⁻", "ωB97M-V": 3.9, "PBE0-D3(BJ)": 3.8, "r²SCAN-D4": 3.68, "B2GP-PLYP-D3(BJ)": 3.83, "CCSD(T)": 3.82}], "agreement": {"margin": 0.05, "all methods": {"on_each_member's_sign": {"agree": 3, "disagree": 0}, "on_each_pair's_order": {"agree": 3, "disagree": 0}}, "PBE0-D3(BJ) against ωB97M-V": {"on_each_member's_sign": {"agree": 3, "disagree": 0}, "on_each_pair's_order": {"agree": 3, "disagree": 0}, "mean_difference": 0.0733, "mean_absolute_difference_as_percent_of_the_mean_size": 5.4, "mean_absolute_difference_in_changes_between_members_as_percent_of_their_mean_size": 28.0}, "r²SCAN-D4 against ωB97M-V": {"on_each_member's_sign": {"agree": 3, "disagree": 0}, "on_each_pair's_order": {"agree": 3, "disagree": 0}, "mean_difference": 0.0, "mean_absolute_difference_as_percent_of_the_mean_size": 8.0, "mean_absolute_difference_in_changes_between_members_as_percent_of_their_mean_size": 36.0}, "B2GP-PLYP-D3(BJ) against ωB97M-V": {"on_each_member's_sign": {"agree": 3, "disagree": 0}, "on_each_pair's_order": {"agree": 3, "disagree": 0}, "mean_difference": 0.0233, "mean_absolute_difference_as_percent_of_the_mean_size": 3.6, "mean_absolute_difference_in_changes_between_members_as_percent_of_their_mean_size": 16.5}, "CCSD(T) against ωB97M-V": {"on_each_member's_sign": {"agree": 3, "disagree": 0}, "on_each_pair's_order": {"agree": 3, "disagree": 0}, "mean_difference": -0.0467, "mean_absolute_difference_as_percent_of_the_mean_size": 2.6, "mean_absolute_difference_in_changes_between_members_as_percent_of_their_mean_size": 9.8}}}, {"quantity": "the threshold at 0 K of dissociative ionisation, in eV", "methods_and_checks": ["A threshold is the least energy that an electron has to bring for the parts at rest, with no barrier or resonance calculated, and a negative one means that the step gives out energy. Single points in PySCF, in a triple-zeta basis with diffuse functions (quadruple zeta for CCSD(T)), on ωB97X-D3(BJ) structures, with a shared spin–orbit shift and, unless the value is vertical, zero-point energy. A member may never have been made. Each ion has the lowest form that any start reached. Other isomers weren't searched for, and may lie lower. The check that follows covers only the members that are marked as within it. On 16 measured thresholds of dissociative ionisation (of halomethanes, three hydrides and three carbonyls), ωB97M-V is off by a mean of 0.25 eV (2.1%), which passes the limit of 3% that was set beforehand, as do its trends."], "members": [{"member": "e⁻ + SiMeI → SiI⁺ + CH3 + 2 e⁻", "ωB97M-V": 10.19, "PBE0-D3(BJ)": 10.27, "r²SCAN-D4": 10.12, "B2GP-PLYP-D3(BJ)": 10.09, "CCSD(T)": 10.17}, {"member": "e⁻ + SiMe2I → SiMeI⁺ + CH3 + 2 e⁻", "ωB97M-V": 10.62, "PBE0-D3(BJ)": 10.66, "r²SCAN-D4": 10.51, "B2GP-PLYP-D3(BJ)": 10.57, "CCSD(T)": 10.67}, {"member": "e⁻ + SiMe3I → SiMe2I⁺ + CH3 + 2 e⁻", "ωB97M-V": 10.48, "PBE0-D3(BJ)": 10.4, "r²SCAN-D4": 10.26, "B2GP-PLYP-D3(BJ)": 10.36, "CCSD(T)": 10.52}], "agreement": {"margin": 0.05, "all methods": {"on_each_member's_sign": {"agree": 3, "disagree": 0}, "on_each_pair's_order": {"agree": 3, "disagree": 0}}, "PBE0-D3(BJ) against ωB97M-V": {"on_each_member's_sign": {"agree": 3, "disagree": 0}, "on_each_pair's_order": {"agree": 3, "disagree": 0}, "mean_difference": 0.0133, "mean_absolute_difference_as_percent_of_the_mean_size": 0.6, "mean_absolute_difference_in_changes_between_members_as_percent_of_their_mean_size": 37.2}, "r²SCAN-D4 against ωB97M-V": {"on_each_member's_sign": {"agree": 3, "disagree": 0}, "on_each_pair's_order": {"agree": 3, "disagree": 0}, "mean_difference": -0.133, "mean_absolute_difference_as_percent_of_the_mean_size": 1.3, "mean_absolute_difference_in_changes_between_members_as_percent_of_their_mean_size": 34.9}, "B2GP-PLYP-D3(BJ) against ωB97M-V": {"on_each_member's_sign": {"agree": 3, "disagree": 0}, "on_each_pair's_order": {"agree": 3, "disagree": 0}, "mean_difference": -0.09, "mean_absolute_difference_as_percent_of_the_mean_size": 0.9, "mean_absolute_difference_in_changes_between_members_as_percent_of_their_mean_size": 16.3}, "CCSD(T) against ωB97M-V": {"on_each_member's_sign": {"agree": 3, "disagree": 0}, "on_each_pair's_order": {"agree": 3, "disagree": 0}, "mean_difference": 0.0233, "mean_absolute_difference_as_percent_of_the_mean_size": 0.4, "mean_absolute_difference_in_changes_between_members_as_percent_of_their_mean_size": 16.3}}}, {"quantity": "the threshold at 0 K of dissociative attachment, with the electron on what remains, in eV", "methods_and_checks": ["A threshold is the least energy that an electron has to bring for the parts at rest, with no barrier or resonance calculated, and a negative one means that the step gives out energy. Single points in PySCF, in a triple-zeta basis with diffuse functions (quadruple zeta for CCSD(T)), on ωB97X-D3(BJ) structures, with a shared spin–orbit shift and, unless the value is vertical, zero-point energy. A member may never have been made. Each ion has the lowest form that any start reached. Other isomers weren't searched for, and may lie lower. Thresholds of attachment aren't checked against measurements."], "members": [{"member": "e⁻ + SiMeI → SiI⁻ + CH3", "ωB97M-V": 1.69, "PBE0-D3(BJ)": 1.37, "r²SCAN-D4": 1.15, "B2GP-PLYP-D3(BJ)": 1.5, "CCSD(T)": 1.48}, {"member": "e⁻ + SiMe2I → SiMeI⁻ + CH3", "ωB97M-V": 1.22, "PBE0-D3(BJ)": 1.26, "r²SCAN-D4": 1.14, "B2GP-PLYP-D3(BJ)": 1.25, "CCSD(T)": 1.17}, {"member": "e⁻ + SiMe3I → SiMe2I⁻ + CH3", "ωB97M-V": 2.05, "PBE0-D3(BJ)": 2.07, "r²SCAN-D4": 1.94, "B2GP-PLYP-D3(BJ)": 2.05, "CCSD(T)": 2.01}], "agreement": {"margin": 0.05, "all methods": {"on_each_member's_sign": {"agree": 3, "disagree": 0}, "on_each_pair's_order": {"agree": 2, "disagree": 0, "too_close_to_tell": 1}}, "PBE0-D3(BJ) against ωB97M-V": {"on_each_member's_sign": {"agree": 3, "disagree": 0}, "on_each_pair's_order": {"agree": 3, "disagree": 0}, "mean_difference": -0.0867, "mean_absolute_difference_as_percent_of_the_mean_size": 7.7, "mean_absolute_difference_in_changes_between_members_as_percent_of_their_mean_size": 43.4}, "r²SCAN-D4 against ωB97M-V": {"on_each_member's_sign": {"agree": 3, "disagree": 0}, "on_each_pair's_order": {"agree": 2, "disagree": 0, "too_close_to_tell": 1}, "mean_difference": -0.243, "mean_absolute_difference_as_percent_of_the_mean_size": 14.7, "mean_absolute_difference_in_changes_between_members_as_percent_of_their_mean_size": 55.4}, "B2GP-PLYP-D3(BJ) against ωB97M-V": {"on_each_member's_sign": {"agree": 3, "disagree": 0}, "on_each_pair's_order": {"agree": 3, "disagree": 0}, "mean_difference": -0.0533, "mean_absolute_difference_as_percent_of_the_mean_size": 4.4, "mean_absolute_difference_in_changes_between_members_as_percent_of_their_mean_size": 26.5}, "CCSD(T) against ωB97M-V": {"on_each_member's_sign": {"agree": 3, "disagree": 0}, "on_each_pair's_order": {"agree": 3, "disagree": 0}, "mean_difference": -0.1, "mean_absolute_difference_as_percent_of_the_mean_size": 6.0, "mean_absolute_difference_in_changes_between_members_as_percent_of_their_mean_size": 20.5}}}]}